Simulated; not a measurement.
{"formula": "Ba8RhP3Cl4", "space_group": "R-3m", "property": "spin–orbit splittings at the band edges", "method": {"name": "r²SCAN with spin–orbit coupling", "program": "dft", "known_error": "In our tests on 11 semiconductors with no atom heavier than tellurium, r²SCAN's split-off energies were typically 5% under the measured ones (in Carrier and Wei, arXiv:cond-mat/0403409), while its gaps are usually too narrow, and its spin splittings have had only one test against measurement (Sakano et al., arXiv:1205.3005)."}, "notes": ["The bands, and so the gap, were made self-consistent with spin–orbit coupling, with no atom moved.", "The crystal has an inversion, which with time reversal keeps every level twofold, so no band's spins are split.", "Coordinates of k are in the reciprocal axes of the conventional cell.", "The remaining notes are on the crystal's structure and ground state.", "In our tests on compounds of Rh, Ir, Pd, Pt or Au with oxygen or a halogen, the gap in r²SCAN+rVV10 was typically 30 to 50% narrower than HSE06's, which may itself be too wide."], "structure": {"cell": {"a": 9.178, "c": 22.48}, "sites": [["Ba", "6c", 0, 0, 0.2574], ["Ba", "18h", 0.1637, 0.8363, 0.0738], ["Rh", "3a", 0, 0, 0], ["P", "9e", 0.5, 0, 0], ["Cl", "3b", 0, 0, 0.5], ["Cl", "9d", 0.5, 0, 0.5]], "relaxed_in": "r²SCAN+rVV10", "starting_structure": "a calculated one from the Alexandria database"}, "values": {"r²SCAN_gap_without_the_coupling_eV": 1.64, "r²SCAN_gap_with_the_coupling_eV": 1.62, "valence_top_at": "zone-boundary point k = (0.5, 0, 0.5)", "conduction_bottom_at": "Γ", "valence_spin_splitting_meV": 0, "valence_spin_splitting_coefficient_α_eV_Å": 0, "conduction_spin_splitting_meV": 0, "conduction_spin_splitting_coefficient_α_eV_Å": 0}, "ground_state": {"method": "r²SCAN+rVV10", "program": "dft", "energy_above_hull_meV_per_atom": 0, "magnetic_order": "none"}, "notes_on_the_results": {"notes": ["Without the coupling, the conduction edge at Γ has three levels within 67 meV. With it, the second pair of levels there lies 15 meV higher than the first, and the third 82 meV higher. The closest fit to one threefold level has a split-off energy of 31 meV. That doesn't count as a value, since unrelated levels can fit so small an energy by chance.", "Without the coupling, the valence edge isn't a threefold level that lies clear of the other bands, so it gets no split-off energy."]}, "run_times": {"this_property": ["r²SCAN single point, 2 runs (16 atoms): 15 s (16 k-points) and 25 s (4×4×4 k-mesh) on 4 vCPUs (Intel Xeon).", "r²SCAN single point with band energies (16 atoms, 16 k-points, bands at 30 k-points): 7 s on 16 vCPUs (Intel Xeon).", "r²SCAN single point with band energies (16 atoms, 16 k-points, bands at 20 k-points): 34 s on 4 vCPUs (Intel Xeon).", "r²SCAN+SOC single point with band energies (16 atoms, 16 k-points, with a search for the band edges over many further k-points): 22 s on 16 vCPUs (Intel Xeon).", "Together these used 13 vCPU-minutes."]}}